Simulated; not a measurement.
{"fragment": "CH3O", "formula": "CH3O", "covered_by": "(Cp)*, 3 in the cell, or 1.9 a nm²", "abbreviations": {"Cp": "cyclopentadienyl, C5H5"}, "face": "Ru(0001)", "about": "Part of a network of reactions for the thermal atomic layer deposition of Ru on itself. The slab was cut from the crystal at rev-vdW-DF2's lattice (a = 2.711, c = 4.276 Å), and is 6.4 Å thick, with its lowest 50% of atoms held. In rev-vdW-DF2's tests of this slab with Cl, CO and an adatom, a finer k-mesh than the energies' moved an energy of adsorption by up to 0.01 eV (0.5%), a wider cell (where the site was the same) by 0.01 eV (0.6%), and more held layers by 0.07 eV (3.3%), where the percentages are of those energies' mean size.", "method": "Plane-wave PAW DFT in our DFT code. rev-vdW-DF2 made the structures and vibrations, from starts that learned potentials proposed, and r²SCAN+rVV10, optB88-vdW and RPBE are single points on those structures. optB88-vdW is close kin to rev-vdW-DF2, so their agreement shows little. RPBE has no dispersion, so it binds large fragments too weakly, to the slab and to each other. A star marks what is adsorbed. Energies are electronic, with no zero-point energy unless they say so. PET-MAD ran with D3 dispersion. The slab is Ru100, with its lowest 50 atoms held, in a cell of 1.59 nm² by 22.5 Å, with a dipole correction. Its k-mesh is 2×2 shifted for structures and 3×3 shifted for energies, which are extrapolated from a Gaussian smearing of 0.2 eV. Each energy had a search for lower electronic states. rev-vdW-DF2's also tested for a magnet, and the other methods have spin only where it found one. In a bond or a structure the slab's atoms are marked (s) and the layer's (l), and z is from the slab's highest atom under the layer alone. Atoms count as bonded within 1.22 times the sum of their covalent radii plus 0.1 Å, and hollows of different stacking aren't told apart. Wavenumbers are with the slab held still, so by the reduced mass the stretch of a bond to one of its atoms is too low, by up to about half where that atom is much the lighter. The layer is held still too, so the stretch of a heavy atom's bond to one of its light atoms can be several times too low. The layer's copies are spectators, and whatever the equation names is added to them. Every structure has that same count, which stay whole on the slab but are arranged anew, and its energy is taken against the layer alone, as its own search arranged it, which needn't be the lowest way. What is added can squeeze the spectators into the rest of a small cell, which can cost more than on a wide face at this coverage. Only a metal atom that is added, bare or in a complex, may bond to spectators, and not if one of its ligands is their like. Any other bond to one counts as another species, and so as another step. Whether such a layer would form, or last at a process's temperature, isn't tested here.", "the_layer_alone_in_rev-vdW-DF2": {"copies_by_their_bonds": {"C to 1 Ru (×5)": 3}}, "known_errors": ["Against 9 binding energies of H, O and small molecules on Ru, Rh and Ir, derived from measurements, the mean absolute error was 0.33 eV (29% of the mean size) in rev-vdW-DF2, 0.49 (43%) in r²SCAN+rVV10, 0.33 (29%) in optB88-vdW and 0.29 (25%) in RPBE. In rev-vdW-DF2, all of them were too strong. RPBE's error is mostly that of NH₃ and two alkanes, which it binds too weakly or not at all. In rev-vdW-DF2, 7 differences between them of over 0.2 eV (0.61 on average) were 25% off, and 100% had the right sign. So rev-vdW-DF2 missed our pass mark (0.2 eV and 25%, with differences under 50% off and 85% right in sign). Trends between faces are barely tested. No measured case had a halogen, a precursor or a large ligand, or was on Mo or a compound.", "That check is of clean faces. Among spectators only two values were checked, water's binding among O on Ru and CO's barrier to burning among O on Rh (with 0.44 of a layer, against the measured 0.5), and the mean absolute error was 0.18 eV (20% of the mean size) in rev-vdW-DF2, 0.33 (37%) in r²SCAN+rVV10, 0.18 (21%) in optB88-vdW and 0.27 (30%) in RPBE. These are too few for a pass.", "A lower arrangement may exist. A fragment that is no step's reactant has seldom had such a start.", "Of 161 random states and tops on covered faces, a search twice as long from another seed found one lower by over 0.1 eV for 29 (18%), by 1.12 eV at most, and only a higher one for 25. It found one for 1 of the 2 that had none.", "In 14 random cases with no spin in the narrower cells, VASP's r²SCAN+rVV10 gave the saddles' heights over their two ends within 0.008 eV of this program's on average (1.0% of their mean size), and 0.04 eV at worst."], "search": "The learned potential PET-MAD relaxed 73 starts, and then 32 changes to the lowest. Some were set aside, as it bonded to a spectator (5 starts). Another learned potential relaxed the lowest again. DFT relaxed 4 of the proposed structures.", "reaction": "CH4(g) + H2O(g) → CH3O* + 1.5 H2(g)", "its_energy_eV": {"covered": {"rev-vdW-DF2": 0.47, "r²SCAN+rVV10": 0.44, "optB88-vdW": 0.38, "RPBE": 1.46, "range": "1.08 eV, 157% of their mean size (0.09 eV without RPBE)", "signs": "agree"}, "clean": {"rev-vdW-DF2": 0.34, "r²SCAN+rVV10": 0.32, "optB88-vdW": 0.28, "RPBE": 1.18}}, "rise_from_the_clean_face_eV": {"rev-vdW-DF2": 0.13, "r²SCAN+rVV10": 0.12, "optB88-vdW": 0.11, "RPBE": 0.28, "range": "0.17 eV, 106% of their mean size (0.02 eV without RPBE)", "signs": "agree"}, "in_rev-vdW-DF2": {"bonded": "O to 3 Ru", "bonded_on_the_clean_face": "O to 3 Ru", "bonds_to_the_slab_Å": {"O5–Ru(s)": [2.15, 2.2, 2.34]}, "own_bonds_Å": {"C1–H2": 1.1, "C1–H3": 1.1, "C1–H4": 1.1, "C1–O5": 1.42}, "bader_charge_e": -0.53, "bader_charges_e": {"C1": 0.5, "H2": 0.01, "H3": 0.0, "H4": 0.01, "O5": -1.05}, "work_function_eV": {"the_layer_alone": 3.97, "with_it": 3.82}, "wavenumbers_cm-1": "80 155 171 237 273 332 992 1115 1123 1399 1428 1434 2889 2954 2966", "to_the_nearest_spectators_Å": ["H4–H(l) 2.11", "H3–H(l) 2.22", "H2–H(l) 2.42"], "structure_Å": "C1 0.00 0.00 2.86; H2 0.05 1.10 2.92; H3 0.90 -0.44 3.33; H4 -0.89 -0.34 3.43; O5 -0.09 -0.41 1.51; Ru(s) -0.14 -2.12 -0.10; Ru(s) -1.43 0.25 -0.11; Ru(s) 1.18 0.23 -0.11; H(l) -2.00 -1.88 2.51; H(l) 2.91 -0.80 2.47; H(l) 2.34 1.81 2.56"}, "notes": ["Some of the clean face's values are from a cell of another width."], "run_times": ["a search for a fragment's layers with the learned potential PET-MAD (180 atoms): 3,117 s on 16 vCPUs (AMD EPYC).", "anneals by molecular dynamics, and relaxations with a learned potential, and not DFT (130 atoms): 112 s on one shared H100.", "relaxations with a learned potential, and not DFT, 2 runs (130 to 135 atoms): 1 to 3 s each on one shared H100.", "rev-vdW-DF2 relaxation of a slab in our DFT code, 8 runs (130 to 135 atoms): 353 to 1,077 s each on 16 vCPUs (AMD EPYC, Intel Xeon).", "rev-vdW-DF2 single point on a slab in our DFT code, with a search for lower electronic states, 4 runs (130 to 135 atoms): 76 to 1,668 s each on 16 vCPUs (AMD EPYC, Intel Xeon).", "a search for a fragment's poses with the learned potential PET-MAD (105 atoms): 223 s on 16 vCPUs (Intel Xeon).", "a search for a fragment's poses among spectators with the learned potential PET-MAD (135 atoms): 604 s on 16 vCPUs (AMD EPYC).", "r²SCAN+rVV10 single point on a slab in our DFT code, with a search for lower electronic states, 2 runs (130 to 135 atoms): 433 to 495 s each on 16 vCPUs (AMD EPYC).", "optB88-vdW single point on a slab in our DFT code, with a search for lower electronic states, 2 runs (130 to 135 atoms): 132 to 240 s each on 16 vCPUs (AMD EPYC, Intel Xeon).", "RPBE single point on a slab in our DFT code, with a search for lower electronic states, 2 runs (130 to 135 atoms): 126 to 150 s each on 16 vCPUs (AMD EPYC, Intel Xeon).", "rev-vdW-DF2 force constants of an adsorbate by finite differences in our DFT code (135 atoms): 1,023 s on 16 vCPUs (AMD EPYC)."]}